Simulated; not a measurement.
{"material": "amorphous La₂O₃", "defect": "Al in place of La", "method": "These results are calculated by density functional theory, in the hybrid HSE06 unless a key names another functional. The film is modelled by 6 periodic cells, with no surface, which were chosen from 9 for a low energy and a wide gap. First the learned potential PET-MAD-S 1.6 quenched them from the melt at about 400 K/ps, with springs to keep hot anions from pairing. r²SCAN then aged each by keeping whichever of over 100 local disturbances lowered it, and r²SCAN+rVV10 relaxed it to zero stress. Plain r²SCAN then relaxed its atoms once more. Each site is a random La atom of a cell. The film only relaxes about the defect, and isn't melted or annealed with it, so an impurity that was there during growth may be bonded otherwise. Our plane-wave PAW DFT code relaxed each charge at fixed volume and spin, first in r²SCAN (500 eV) from distorted starts and from the neighbouring charges' structures, and then in HSE06 (450 eV) from the best of those, at Γ. Spin–orbit coupling and zero-point motion are left out. Charged cells have Kumagai and Oba's correction, and vertical levels that of Gake et al., both in our own code, with the film's dielectric constants from perturbation theory in r²SCAN, at Γ in one to three of its cells.", "known_error": "In our tests, mostly on vacancies, H and main-group guests in oxides and nitrides, a site's thermodynamic level in HSE06 moved by 0.05 eV in VASP at the same structures (root mean square), by 0.2 in a cell four times as large, and by 0.2 with 60% more starts, which moved a mean of six sites by 0.1. Most hardly moved, and a few by 1 eV or more. Those starts moved HSE06's vertical levels by 0.4 eV, and formation energies in both HSE06 and r²SCAN by 0.2, apart from two sites in Si₃N₄. Where we compared them, HSE06's gaps of such cells lay from about 1.5 eV under measured ones (SiO₂ and AlN) to about 1 over (Nb₂O₅), so whether a level near an edge is in a real film's gap isn't settled.", "check_against_measurements": "In HSE06, eleven vertical levels in amorphous oxides were 0.9 eV from measured absorption, photoemission and detrapping energies (root mean square), which misses our bar of 0.6, though an absorption also has the attraction that these leave out. The error in a change was 1.2 eV, against 2.1 for predicting none. HSE06's thermodynamic levels in two silicate glasses failed against redox potentials in melts: under 80% of pairs were in order, and changes were worse than predicting none. A melt compensates each charge and these cells don't, and the errors follow the defect's charge, by about 1 eV for each unit.", "definitions": "A level is the Fermi level at which two relaxed charges are equal in energy, whatever barrier lies between them. A vertical level keeps the atoms of its first charge, and has no attraction between electron and hole. Each method's edges are its own highest filled and lowest empty levels of the same cell with nothing added. They can be tail states, and they and the film's own traps can lie on the miscoordinated atoms that a fast quench leaves. U is the level at which a charge gains an electron less that at which it loses one. It is given only at sites where every carrier is on or beside the defect, and the spin on the Al changes in both steps with no bond between anions made or broken, so its mean needn't be the difference of the mean levels. A carrier counts as spread if under about half of it lies in a sphere of 15 atoms' volume. So small a cell can't hold a shallow, hydrogen-like state. A state with no unpaired electron is spin-restricted. Each method has its own state of each charge, which is the lowest that it found, except that one with a spread carrier has to be 0.7 eV lower to count, and one with a carrier trapped elsewhere 0.5 eV. Charges that weren't tried can be lower, as the film itself can trap further carriers. A bond is any contact within 0.45 Å of the covalent radii's sum that no third atom bridges at over 80°. Formation energies have the Fermi level at the method's own valence edge, and exchange atoms with fcc Al and double hcp La. They leave out what the glass itself gained, where undoing the defect shows a gain. If the Al held all the change, its formal valence would be the charge plus 3. An atom's spin or share is that in its Voronoi cell.", "charges_tried": ["+1", "0", "−1"], "site": "5 of 6", "place_angstrom": [6.88, 8.6, 8.55], "bonds_of_the_La_that_was_there_in_r2scan": "O at 2.31, O at 2.43, O at 2.51, O at 2.52, O at 2.54, O at 2.54, O at 2.67 Å", "the_host_cells_atoms_by_number_of_bonds_in_r2scan": {"La": {"5": 8, "6": 17, "7": 15, "8": 2}, "O": {"3": 3, "4": 47, "5": 12, "6": 1}}, "structure_before_relaxing_made_from_the_r2scan_host": {"lattice_angstrom": [[12.421, 0.421, 0.186], [0.425, 12.312, 0.241], [0.185, 0.238, 12.143]], "positions_angstrom": {"La1": [4.16, 7.69, 5.84], "La2": [9.65, 11.9, 9.86], "La3": [10.95, 7.91, 4.19], "La4": [7.41, 8.99, 4.88], "La5": [1.46, 9.87, 4.12], "La6": [0.98, 8.54, 7.6], "La7": [1.62, 6.64, 2.17], "La8": [3.49, 9.17, 10.96], "La9": [10.35, 8.55, 9.67], "La10": [2.48, 11.75, 0.96], "La11": [3.89, 10.97, 7.68], "La12": [0.43, 1.17, 6.45], "La13": [2.88, 1.97, 9.9], "La14": [11.09, 0.85, 3.43], "La15": [5.96, 11.67, 10.76], "La16": [8.38, 11.49, 2.75], "La17": [4.83, 6.02, 12.04], "La18": [8.47, 5.75, 6.68], "La19": [6.52, 2.39, 9.13], "La20": [10.77, 6.17, 0.32], "La21": [4.8, 8.68, 2.32], "La22": [4.47, 5.54, 8.35], "La23": [11.04, 4.44, 4.1], "La24": [4.81, 12.5, 3.65], "La25": [1.34, 4.95, 6.2], "La26": [11.62, 10.38, 1.04], "La27": [1.58, 5.58, 10.2], "La28": [1.01, 11.6, 9.94], "La29": [7.2, 2.44, 3.92], "La30": [7.65, 8.65, 12.23], "La31": [7.83, 6.08, 2.73], "La32": [10.48, 10.85, 6.29], "La33": [9.29, 2.31, 6.63], "La34": [1.57, 3.12, 1.08], "La35": [8.09, 5.39, 10.48], "La36": [11.13, 4.41, 8.86], "La37": [4.08, 2.4, 6.28], "La38": [5.24, 2.47, 0.69], "La39": [7.07, 12.0, 6.69], "La40": [11.02, 2.14, 12.18], "La41": [4.62, 4.96, 3.65], "O42": [3.0, 7.71, 3.79], "O43": [6.21, 4.19, 10.94], "O44": [0.93, 1.55, 11.61], "O45": [8.65, 6.51, 12.48], "O46": [6.22, 6.57, 7.38], "O47": [10.91, 5.13, 6.61], "O48": [0.17, 11.58, 5.33], "O49": [8.94, 6.93, 8.77], "O50": [10.26, 6.12, 2.58], "O51": [5.58, 9.43, 6.55], "O52": [8.47, 3.92, 8.38], "O53": [4.4, 3.28, 8.46], "O54": [2.92, 3.92, 11.28], "O55": [3.86, 4.99, 5.91], "O56": [12.84, 6.0, 4.26], "O57": [6.54, 7.21, 10.6], "O58": [2.16, 9.82, 9.03], "O59": [6.74, 2.1, 6.32], "O60": [6.37, 0.97, 2.03], "O61": [1.81, 2.81, 5.64], "O62": [5.86, 7.16, 4.21], "O63": [1.36, 10.24, 11.85], "O64": [5.23, 9.75, 0.22], "O65": [5.13, 9.86, 9.39], "O66": [8.86, 0.67, 4.42], "O67": [4.46, 12.48, 5.9], "O68": [12.52, 8.84, 2.68], "O69": [11.47, 10.37, 8.65], "O70": [3.43, 11.86, 10.85], "O71": [0.65, 5.27, 0.39], "O72": [5.96, 6.87, 1.39], "O73": [3.56, 6.82, 10.21], "O74": [2.58, 9.47, 6.21], "O75": [9.76, 10.01, 4.17], "O76": [1.96, 0.55, 8.1], "O77": [4.83, 2.62, 4.08], "O78": [1.05, 4.01, 8.54], "O79": [11.15, 2.11, 8.19], "O80": [6.52, 4.14, 2.39], "O81": [6.75, 11.35, 4.43], "O82": [8.04, 13.15, 10.68], "O83": [10.39, 4.28, 11.19], "O84": [0.61, 11.32, 2.32], "O85": [4.95, 1.61, 10.93], "O86": [12.11, 9.07, 5.85], "O87": [11.63, 2.87, 2.13], "O88": [8.2, 9.97, 10.22], "O89": [8.64, 4.17, 4.69], "O90": [7.45, 9.22, 2.36], "O91": [10.29, 12.47, 1.75], "O92": [10.29, 8.6, -0.15], "O93": [3.28, 4.7, 1.86], "O94": [2.38, 6.64, 7.57], "O95": [11.16, 2.42, 5.19], "O96": [3.21, 1.4, 1.52], "O97": [11.44, 12.35, 11.29], "O98": [5.79, 12.6, 8.54], "O99": [9.22, 12.53, 7.67], "O100": [3.27, 7.61, 0.82], "O101": [3.46, 10.71, 2.91], "O102": [8.82, 7.14, 4.86], "O103": [11.84, 6.82, 9.96], "O104": [8.43, 9.8, 6.94], "Al105": [6.88, 8.6, 8.55]}}, "gap_in_hse06_ev": 4.7, "gap_in_r2scan_ev": 3.69, "levels": [{"charges": "+1/0", "above_valence_edge_in_hse06_ev": 1.06, "below_conduction_edge_in_hse06_ev": 3.64, "above_valence_edge_in_r2scan_ev": 0.4, "notes_on_hse06": ["Here a carrier lies mainly on the film's atoms beyond the defect's first neighbours at charge +1, in a trap that the film has anyway or that the defect made."]}, {"charges": "0/−1", "above_valence_edge_in_hse06_ev": 3.81, "below_conduction_edge_in_hse06_ev": 0.89, "above_valence_edge_in_r2scan_ev": 3.03, "notes_on_hse06": ["Here a carrier lies mainly on the film's atoms beyond the defect's first neighbours at charge −1, in a trap that the film has anyway or that the defect made."]}], "states_in_hse06": [{"charge": "+1", "unpaired_electrons": 1, "carriers": "some trapped elsewhere in the film", "lowest_of_the_charges_tried_at_fermi_levels": "below 1.06 eV", "formation_energy_in_r2scan_ev": 1.41, "correction_included_in_hse06_ev": -0.12, "bonds_of_the_added_Al": "O at 1.80, O at 1.81, O at 1.81, O at 1.81 Å", "atoms_with_most_spin": [{"atom": "O51", "spin": 0.57, "from_the_added_atom_angstrom": 3.6, "bonds": "La at 2.54, La at 2.67, La at 2.67, La at 2.68 Å"}, {"atom": "O81", "spin": 0.41, "from_the_added_atom_angstrom": 4.5, "bonds": "La at 2.41, La at 2.44, La at 2.53, La at 2.59 Å"}], "other_minima": [{"uncorrected_energy_over_this_in_hse06_ev": 0.54, "unpaired_electrons": 1}], "unpaired_electrons_tried_in_either_method": [1], "starts": {"HSE06": 3, "r²SCAN": 12}, "largest_force_ev_per_angstrom": 0.027, "relaxed_positions_of_atoms_that_moved_over_0.15_angstrom": {"La2": [9.83, 12.02, 9.78], "La6": [0.97, 8.6, 7.78], "La11": [3.79, 11.17, 7.63], "La12": [0.56, 1.13, 6.33], "La13": [3.14, 2.0, 9.94], "La15": [6.12, 11.75, 10.68], "La17": [4.62, 5.89, 12.11], "La18": [8.76, 5.74, 6.68], "La19": [6.45, 2.68, 8.93], "La22": [4.61, 5.79, 8.39], "La24": [4.74, 12.23, 3.99], "La25": [1.26, 5.14, 6.26], "La27": [1.56, 5.75, 10.17], "La28": [1.16, 11.8, 10.07], "La29": [7.15, 2.39, 4.12], "La30": [7.77, 8.86, 12.23], "La32": [10.59, 10.71, 6.31], "La35": [8.18, 5.61, 10.36], "La37": [3.92, 2.44, 6.34], "La38": [5.16, 2.32, 1.07], "La39": [7.13, 11.93, 7.25], "O43": [6.03, 4.96, 10.23], "O46": [6.13, 7.43, 7.45], "O47": [10.99, 5.11, 6.47], "O48": [0.07, 11.46, 5.31], "O49": [9.74, 6.38, 8.8], "O51": [5.27, 10.18, 5.64], "O53": [4.28, 3.5, 8.41], "O55": [3.93, 5.17, 5.91], "O57": [7.63, 7.97, 9.9], "O58": [2.28, 10.01, 9.05], "O59": [6.77, 2.0, 6.46], "O60": [6.28, 0.82, 2.27], "O61": [1.71, 3.03, 5.81], "O64": [5.31, 9.64, 0.01], "O65": [5.77, 10.09, 8.84], "O66": [8.89, 0.78, 4.21], "O67": [3.43, 12.66, 5.8], "O69": [11.28, 10.33, 8.65], "O70": [3.61, 11.92, 10.93], "O72": [5.95, 6.84, 1.2], "O75": [9.59, 9.88, 4.36], "O76": [1.87, 0.73, 8.25], "O78": [0.91, 4.32, 8.54], "O81": [6.88, 11.47, 4.9], "O82": [7.82, 13.0, 9.52], "O85": [5.34, 1.78, 11.05], "O86": [12.16, 8.91, 5.89], "O88": [8.38, 10.71, 10.99], "O89": [8.69, 4.07, 4.87], "O90": [7.28, 9.31, 2.48], "O91": [10.31, 12.26, 1.77], "O94": [2.47, 6.8, 7.58], "O96": [3.19, 1.38, 1.67], "O97": [11.52, 12.49, 11.31], "O98": [5.24, 12.98, 8.4], "O99": [9.41, 12.32, 7.43], "O103": [12.36, 7.65, 9.75], "O104": [8.15, 9.49, 7.37], "Al105": [6.9, 8.74, 8.45]}}, {"charge": "0", "unpaired_electrons": 0, "lowest_of_the_charges_tried_at_fermi_levels": "above 1.06 eV and below 3.81 eV", "formation_energy_in_r2scan_ev": 1.81, "bonds_of_the_added_Al": "O at 1.81, O at 1.81, O at 1.82, O at 1.83 Å", "unpaired_electrons_tried_in_either_method": [0], "starts": {"HSE06": 1, "r²SCAN": 9}, "largest_force_ev_per_angstrom": 0.026, "relaxed_positions_of_atoms_that_moved_over_0.15_angstrom": {"La2": [9.85, 12.03, 9.74], "La4": [7.32, 8.98, 5.02], "La6": [0.92, 8.53, 7.78], "La9": [10.15, 8.53, 9.65], "La11": [3.85, 10.97, 7.53], "La12": [0.56, 1.1, 6.34], "La13": [3.11, 1.97, 9.95], "La15": [6.13, 11.69, 10.59], "La16": [8.41, 11.53, 2.92], "La17": [4.62, 5.89, 12.14], "La18": [8.64, 5.78, 6.69], "La19": [6.48, 2.65, 8.92], "La22": [4.6, 5.7, 8.4], "La24": [4.78, 12.36, 3.86], "La27": [1.55, 5.73, 10.16], "La28": [1.2, 11.73, 10.02], "La29": [7.15, 2.38, 4.07], "La30": [7.79, 8.87, 12.27], "La32": [10.65, 10.75, 6.29], "La35": [8.15, 5.62, 10.37], "La37": [3.94, 2.31, 6.36], "La38": [5.21, 2.36, 0.93], "La39": [7.16, 11.94, 7.1], "La41": [4.55, 4.88, 3.77], "O43": [6.03, 4.86, 10.32], "O46": [6.31, 7.13, 7.61], "O49": [9.68, 6.41, 8.78], "O51": [5.3, 9.66, 6.04], "O53": [4.29, 3.4, 8.42], "O57": [7.64, 7.95, 10.0], "O58": [2.28, 9.93, 9.02], "O59": [6.79, 2.02, 6.45], "O61": [1.76, 2.96, 5.8], "O63": [1.51, 10.28, 11.87], "O64": [5.32, 9.69, 0.05], "O65": [5.57, 9.79, 9.05], "O66": [8.96, 0.87, 4.18], "O67": [3.51, 12.55, 5.75], "O69": [11.29, 10.33, 8.64], "O70": [3.61, 11.9, 10.89], "O72": [5.98, 6.88, 1.17], "O75": [9.59, 9.93, 4.4], "O76": [1.89, 0.73, 8.23], "O77": [4.78, 2.52, 4.2], "O78": [0.9, 4.28, 8.54], "O81": [6.87, 11.69, 4.78], "O82": [7.84, 12.99, 9.51], "O85": [5.32, 1.72, 10.97], "O86": [12.1, 8.89, 5.91], "O88": [8.41, 10.66, 10.9], "O90": [7.26, 9.34, 2.52], "O91": [10.35, 12.28, 1.75], "O97": [11.56, 12.48, 11.28], "O98": [5.32, 12.8, 8.31], "O99": [9.44, 12.35, 7.39], "O103": [12.29, 7.58, 9.79], "O104": [8.07, 9.48, 7.48]}}, {"charge": "−1", "unpaired_electrons": 1, "carriers": "some trapped elsewhere in the film", "lowest_of_the_charges_tried_at_fermi_levels": "above 3.81 eV", "formation_energy_in_r2scan_ev": 4.84, "correction_included_in_hse06_ev": 0.25, "bonds_of_the_added_Al": "O at 1.81, O at 1.81, O at 1.82, O at 1.82 Å", "atoms_with_most_spin": [{"atom": "La40", "spin": 0.17, "from_the_added_atom_angstrom": 8.4, "bonds": "O at 2.34, O at 2.35, O at 2.38, O at 2.41, O at 2.96 Å"}, {"atom": "La38", "spin": 0.11, "from_the_added_atom_angstrom": 7.6, "bonds": "O at 2.18, O at 2.28, O at 2.34, O at 2.62, La at 3.56 Å"}], "unpaired_electrons_tried_in_either_method": [1], "starts": {"HSE06": 2, "r²SCAN": 17}, "largest_force_ev_per_angstrom": 0.044, "relaxed_positions_of_atoms_that_moved_over_0.15_angstrom": {"La2": [9.79, 12.09, 9.81], "La4": [7.28, 8.96, 5.06], "La6": [0.89, 8.52, 7.81], "La9": [10.09, 8.55, 9.64], "La11": [3.81, 10.95, 7.51], "La12": [0.57, 1.11, 6.32], "La13": [3.07, 1.98, 9.94], "La15": [6.08, 11.65, 10.58], "La16": [8.38, 11.49, 2.95], "La17": [4.59, 5.9, 12.14], "La19": [6.52, 2.64, 8.98], "La22": [4.58, 5.69, 8.43], "La24": [4.76, 12.4, 3.84], "La27": [1.51, 5.72, 10.16], "La28": [1.15, 11.74, 10.02], "La29": [7.14, 2.37, 4.09], "La30": [7.77, 8.86, 12.28], "La32": [10.64, 10.77, 6.33], "La35": [8.15, 5.56, 10.42], "La37": [3.95, 2.27, 6.4], "La38": [5.33, 2.33, 0.86], "La39": [7.16, 11.94, 7.11], "La40": [11.11, 2.3, 12.13], "La41": [4.53, 4.85, 3.78], "O43": [5.99, 4.92, 10.31], "O46": [6.28, 7.12, 7.61], "O47": [10.91, 5.12, 6.45], "O49": [9.63, 6.4, 8.79], "O51": [5.26, 9.63, 6.07], "O57": [7.61, 7.93, 10.03], "O59": [6.79, 2.01, 6.45], "O60": [6.32, 0.88, 2.15], "O61": [1.77, 2.95, 5.79], "O62": [5.77, 7.04, 4.12], "O63": [1.51, 10.29, 11.86], "O64": [5.3, 9.69, 0.07], "O65": [5.51, 9.74, 9.07], "O66": [8.95, 0.85, 4.21], "O67": [3.45, 12.54, 5.73], "O69": [11.27, 10.37, 8.7], "O70": [3.59, 11.9, 10.87], "O72": [5.97, 6.88, 1.16], "O74": [2.42, 9.42, 6.21], "O75": [9.53, 9.91, 4.48], "O76": [1.86, 0.73, 8.23], "O77": [4.77, 2.51, 4.24], "O78": [0.91, 4.28, 8.51], "O81": [6.81, 11.67, 4.78], "O82": [7.73, 12.88, 9.4], "O83": [10.7, 4.43, 11.14], "O85": [5.27, 1.69, 10.92], "O86": [12.03, 8.87, 5.98], "O88": [8.38, 10.66, 10.92], "O90": [7.26, 9.3, 2.54], "O91": [10.34, 12.11, 1.84], "O97": [11.55, 12.52, 11.32], "O98": [5.25, 12.76, 8.23], "O99": [9.45, 12.37, 7.43], "O103": [12.25, 7.58, 9.8], "O104": [8.04, 9.46, 7.52]}}]}